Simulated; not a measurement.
{"formula": "K6Co2O7", "space_group": "P2_1/c", "property": "surface energy and band edges", "of": {"face": "(0 1 0)", "termination": "O (out of KO), with K (out of KO) at 0.88 Å, O at 1.23 Å, KCo at 1.40 Å, O at 1.90 Å, K at 2.50 Å, O at 2.73 Å, K at 2.97 Å, O at 3.57 Å, KCo at 4.07 Å, O at 4.23 Å and KO at 4.56 Å beneath it as cut"}, "method": {"name": "r²SCAN+U (U = 2.3 eV on Co) on a slab", "program": "dft"}, "notes": ["The cut isn't flat, but goes round some atoms.", "The cut breaks 26.7 K–O (2.61 to 3.31 Å) bonds per nm², for the two new faces together.", "With a U, the d or f electrons at a face may have several states, and no other was sought.", "The slab is bare and stoichiometric. A learned potential (PET-OMat) chose its cut and starting positions, from which r²SCAN+U relaxed it, with its middle held.", "The remaining notes are on the crystal's structure and ground state.", "In our tests on oxides, the gap in r²SCAN with a U missed measured ones by 0.5 eV on average, and was about as often too wide as too narrow.", "r²SCAN+U can choose the wrong magnetic order, or give one to a crystal that really has none."], "caution": "Some of these results are doubtful; see the notes after them.", "structure": {"cell": {"a": 6.551, "b": 9.07, "c": 11.023, "beta": 124.07}, "sites": [["K", "4e", 0.0808, 0.204, 0.2134], ["K", "4e", 0.3046, 0.5259, 0.0591], ["K", "4e", 0.4385, 0.1513, 0.0703], ["Co", "4e", 0.1883, 0.6428, 0.6357], ["O", "2a", 0, 0, 0], ["O", "4e", 0.0041, 0.1987, 0.4303], ["O", "4e", 0.2508, 0.5922, 0.8087], ["O", "4e", 0.4658, 0.6655, 0.6428]], "relaxed_in": "r²SCAN+U (U = 2.3 eV on Co)", "starting_structure": "a calculated one from the Materials Project", "slab": {"atoms": 90, "thickness_A": 27.2, "surface_cell": {"a": 6.55, "b": 9.14, "gamma": 92.4}}}, "values": {"surface_energy_J_per_m2": null, "ionisation_energy_eV": null, "electron_affinity_eV": null}, "ground_state": {"method": "r²SCAN+U", "program": "dft", "energy_above_hull_meV_per_atom": 0, "magnetic_order": "antiferromagnetic"}, "notes_on_the_results": {"notes": ["More than 3.5 Å below the face, neighbouring atoms move 0.6 Å against each other as the slab relaxes, so it may no longer be a piece of this crystal. So its figures are unreliable, and none is given as a value."], "on_the_method": {"known_error": "None applies, since it gives no value."}}, "run_times": {"this_property": ["The learned potential PET-OMat, first guess at the structure, which DFT may not use (30 atoms): 13 s on 4 vCPUs (AMD EPYC).", "The learned potential PET-OMat, screening and relaxations of candidate slabs, 4 runs: from 72 s (at most 96 atoms, 1 face) to 7.2 min (at most 96 atoms, 12 faces) on 16 vCPUs (AMD EPYC), summing to 17 min.", "r²SCAN+U relaxation in a fixed cell, 10 runs (spin-polarised, cell with vacuum): from 80 s (60 atoms, 4 k-points, 6 steps) to 18 min (90 atoms, 12 k-points, 8 steps) on 16 vCPUs, summing to 54 min.", "r²SCAN+U single point, 23 runs (spin-polarised): from 36 s (30 atoms, 36 k-points) to 8.8 min (90 atoms, 12 k-points, cell with vacuum) on 16 vCPUs, summing to 96 min.", "r²SCAN+U single point, 2 runs (90 atoms, 54 k-points, spin-polarised, cell with vacuum): 14 to 18 min each on 32 vCPUs (Intel Xeon).", "r²SCAN+U single point with band energies, 6 runs (spin-polarised): from 21 s (30 atoms, 16 k-points, bands at 1 k-point) to 11 min (90 atoms, 12 k-points, bands at 17 k-points, cell with vacuum) on 16 vCPUs, summing to 35 min.", "HSE06 single point (30 atoms, 16 k-points, spin-polarised): 86 s on 32 vCPUs (Intel Xeon).", "HSE06 single point, 2 runs (60 atoms, 4 k-points, spin-polarised, cell with vacuum): 2.8 to 6.8 min each on 16 vCPUs.", "HSE06 single point with band energies (30 atoms, 16 k-points, bands at 1 k-point, spin-polarised): 79 s on 32 vCPUs (AMD EPYC).", "Together these used 75 vCPU-hours.", "These runs were for 7 cuts of its faces together."]}}